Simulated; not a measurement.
{"formula": "ErGa6", "space_group": "P4/nbm", "property": "Bader charges", "method": {"name": "r²SCAN, with Bader's analysis of the density", "program": "our DFT code", "known_error": "In our tests on ten compounds of lanthanides with 4f in the core, our DFT code's charge on the lanthanide was 0.03 to 0.08 e higher than VASP's, and no other element's differed by more."}, "notes": ["Sites are numbered by element in the order of the structure's list, and are given only where an element's atoms differ by 0.05 e or more.", "A Bader charge is not an oxidation state: in a salt it's usually smaller, and in an alloy it also counts how the atoms share the space.", "Our own script averages the atoms' charges, and gives any maximum of the density on a bond between two like atoms of a non-metal or metalloid to those atoms.", "Electrons between the atoms, as in an electride, count as an atom's unless the density has a maximum there.", "The remaining notes are on the crystal's structure and ground state.", "Er is calculated as trivalent, with its 4f electrons held in the core, so their moment and levels are left out. Its PAW file is pslibrary's, regenerated with an added f projector that was set by agreement with VASP."], "values": {"mean_charges_e": {"Er": 1.52, "Ga": -0.25}, "charges_of_unlike_sites_e": {"Ga1": -0.57, "Ga2": -0.1}, "mean_basin_volumes_Å3": {"Er": 17.2, "Ga": 18.8}}, "structure": {"origin_choice": 2, "cell": {"a": 5.9, "c": 7.463}, "sites": [["Er", "2c", 0.75, 0.25, 0], ["Ga", "4g", 0.25, 0.25, 0.1619], ["Ga", "8m", 0.071, 0.929, 0.3517]], "relaxed_in": "r²SCAN", "starting_structure": "a calculated one from the Materials Project"}, "ground_state": {"method": "r²SCAN", "program": "our DFT code", "energy_above_hull_meV_per_atom": 0, "magnetic_order_without_4f_moments": "none"}, "run_times": {"this_property": ["Our DFT code, r²SCAN single point with Bader charges (14 atoms, 360 k-points): 51 s on 4 vCPUs (AMD EPYC)."]}}